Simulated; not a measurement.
{"formula": "Cu2MgF6", "space_group": "Pnnm", "property": "effective masses", "method": {"name": "r²SCAN without spin–orbit coupling or phonons, as the bare bands' conductivity masses, averaged over each edge's carriers at 300 K", "program": "The DFT code and BoltzTraP2 26.3.1", "known_error": "We have no test on magnets or on bands as narrow as its electrons' and holes', whose masses depend strongly on the functional, and whose real carriers often hop as small polarons."}, "notes": ["A carrier's mass is the harmonic mean over directions.", "The distance to the next band is the least at one k-point, among the states within 0.1 eV of the edge.", "The moments are held in their order, which a real crystal may have lost at 300 K. Another order, even of nearly the same energy, can halve or double a heavy mass.", "Values are capped at 50 mₑ. A heavier mass is only rough, and the interpolation's noise can make it far too light.", "Coordinates of k are in the reciprocal axes of the conventional cell.", "The remaining notes are on the crystal's structure and ground state.", "r²SCAN can choose the wrong magnetic order, or give one to a crystal that really has none."], "caution": "Some of these results are doubtful; see the notes after them.", "structure": {"cell": {"a": 4.578, "b": 5.567, "c": 8.366}, "sites": [["Cu", "4e", 0, 0, 0.181], ["Mg", "2c", 0, 0.5, 0], ["F", "4g", 0.1855, 0.1673, 0], ["F", "8h", 0.2487, 0.1403, 0.3335]], "relaxed_in": "r²SCAN", "starting_structure": "a calculated one from the Alexandria database"}, "values": {"electron_mass_mₑ": "over 50", "electron_masses_by_direction_mₑ": {"along c": "over 50", "along b": "over 50", "along a": "over 50"}, "electron_density_of_states_mass_mₑ": 41, "effective_density_of_conduction_states_at_300_K_per_cm3": 6.5e+21, "conduction_bottom_at": "zone-boundary point k = (0.5, 0.5, 0.5)", "distance_to_the_next_conduction_band_of_its_spin_eV": 0.0, "hole_mass_mₑ": 12, "hole_masses_by_direction_mₑ": {"along b": 6.0, "along a": 11, "along c": "over 50"}, "hole_density_of_states_mass_mₑ": 12, "effective_density_of_valence_states_at_300_K_per_cm3": 1e+21, "valence_top_at": "Γ", "distance_to_the_next_valence_band_of_its_spin_eV": 0.15}, "ground_state": {"method": "r²SCAN", "program": "dft", "energy_above_hull_meV_per_atom": 51, "magnetic_order": "antiferromagnetic"}, "notes_on_the_results": {"notes": ["The conduction band comes within 0.02 eV of its bottom at the zone-boundary point k = (0, 0, 0.5) too.", "Electrons, whose edge lies at the zone-boundary point k = (0.5, 0.5, 0.5): 54 mₑ along c, 55 along b and 84 along a, with a harmonic mean of 62. Their band comes within 0.02 eV of that edge at the zone-boundary point k = (0, 0, 0.5), where the gap counts as direct. Their density-of-states mass, with all bands and valleys, is 40.6 mₑ. Two bands of one spin meet at the edge.", "The valence band comes within 0.02 eV of its top at the zone-boundary point k = (0, 0, 0.5) too.", "Holes, whose edge lies at Γ: 6.01 mₑ along b, 10.7 along a and over 10000 along c, with a harmonic mean of 11.6. Their band comes within 0.02 eV of that edge at the zone-boundary point k = (0, 0, 0.5), where the gap counts as direct. Their density-of-states mass, with all bands and valleys, is 11.8 mₑ. At the edge's own wavevector, the next band of its spin lies 0.41 eV lower. Among the states within 0.1 eV of the edge, that vertical distance falls to about 0.15 eV.", "The gap of these bands, 1.43 eV, is well under HSE06's, 4.84, but HSE06 can overstate the gaps of such compounds, so either may be the nearer.", "The remaining notes are on the crystal's structure and ground state.", "Without a U, the gap in r²SCAN of a compound with moments on an open d shell can be several times too narrow."]}, "run_times": {"this_property": ["r²SCAN single point with band energies, 5 runs (18 atoms, 180 k-points, spin-polarised): from 27 s (bands at 79 k-points) to 79 s (bands at 320 k-points) on 16 vCPUs (AMD EPYC), summing to 4.2 min.", "BoltzTraP2, band interpolation and Boltzmann transport (18 atoms, 8 bands, 299 irreducible k-points): 5 s on 4 vCPUs (Intel Xeon).", "Together these used 67 vCPU-minutes."]}}